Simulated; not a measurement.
{"formula": "Zr5Ga2Si2", "space_group": "Cmce", "property": "optical response and colour of a metal", "method": {"name": "r²SCAN", "program": "dft", "known_error": "In our tests on 21 metals, its reflectance near 633 nm missed the measured one by 4 percentage points in the median, but by 19 to 28 in copper, TiN and AuAl₂, and in an earlier test by 38 in VN."}, "notes": ["The spectrum is that of independent particles, without local fields or spin–orbit coupling. The free electrons' damping isn't calculated, but taken as 0.1 eV. The transitions between bands are smeared by 0.1 eV, and their lifetimes, which would smooth peaks and dips, are left out.", "A reflectance is a flat surface's at normal incidence, and the colour is that of its mirror reflection in daylight. They and ε are means over polarisations. The film is free-standing and has that mean ε, and the sunlight is AM1.5G. The sphere is far smaller than the wavelength, and a value for a range is a mean over photon energy.", "The lowest plasmon is taken as the first energy at which ε₁ rises through zero with an ε₂ under 2, or under 5 if that zero is sharp. The strongest peak of energy loss can lie far higher. Over 8 eV ε₁ often grazes zero, so the plasmon can be many eV wide, and another zero could have counted. Its energy hasn't been tested against measurement."], "structure": {"cell": {"a": 13.728, "b": 7.127, "c": 7.119}, "sites": [["Zr", "4a", 0, 0, 0], ["Zr", "16g", 0.132, 0.1784, 0.3247], ["Ga", "8d", 0.211, 0, 0], ["Si", "8f", 0, 0.1216, 0.6226]], "relaxed_in": "r²SCAN", "starting_structure": "a calculated one from the Alexandria database"}, "values": {"unscreened_plasma_energy_of_free_electrons_eV": 2.59, "least_unscreened_plasma_energy_over_polarisations_eV": 1.61, "polarisation_of_plasmon_and_onset": "along c", "lowest_plasmon_eV": 16.8, "interband_onset_eV": null, "reflectance_percent": {"450 nm": 48, "550 nm": 50, "633 nm": 50, "650 nm": 50}, "permittivity_at_633_nm": {"ε1": 4.5, "ε2": 20}, "interband_ε2": {"0.5 eV": 45, "0.75 eV": 41, "1 eV": 26, "1.25 eV": 25, "1.5 eV": 24, "2 eV": 20, "3 eV": 15, "5 eV": 8.9}, "colour_CIELAB": {"L*": 76, "a*": 0, "b*": 2, "C*": 2}, "sunlight_absorbed_by_an_opaque_piece_percent": 47, "daylight_through_a_10_nm_film_percent": 24, "width_of_hyperbolic_range_eV": 0.0, "absorption_of_a_small_sphere_in_water_um2_per_um3": {"400 to 700 nm": 14, "700 to 1350 nm": 5.2}, "mean_interband_ε2_from_800_to_2500_nm": 31}, "ground_state": {"method": "r²SCAN", "program": "dft", "energy_above_hull_meV_per_atom": 77, "magnetic_order": "none"}, "notes_on_the_results": {"notes": ["The free electrons' plasma energy is 2.59 eV (1.6 along a, 2.8 along b and 3.1 along c). The plasmon is given for light polarised along c, where the crystal conducts best. That polarisation's ε₁ first rises through zero at 0.93 eV, but with an ε₂ of 24 that is too damped to count as a plasmon. The lowest zero that is sharp, or has little loss, is the plasmon at 16.80 eV.", "For light polarised along c, the ε₂ of the transitions between bands is already over 1 at 0.3 eV, the lowest energy that is looked at, so no onset is given. A clear window, in which it stays under 1 just above the plasmon, is looked for only where the plasmon lies under 5 eV.", "At 633 nm, depending on the polarisation, it reflects 47% along a, 53% along b and 50% along c, a contrast of 6 points.", "The absorption of a small sphere of it in water has no strong, clear peak between 0.5 and 5 eV, but rises to 51 μm² per μm³ by 5 eV. The sphere's plasmon needs ε₁ near −3.5 and a small ε₂.", "From 3.52 eV to 6.14 eV, ε₁ is negative for one polarisation and positive for another, and that is the widest of several such stretches. But to count as hyperbolic it has to be larger in size than ε₂ in both, and no such range is 0.05 eV wide. Within that stretch it comes nearest at 5.52 eV, where ε is −1.4 + 9.5i along a, 1.5 + 9.3i along b and 0.78 + 9.7i along c."]}, "run_times": {"this_property": ["r²SCAN single point with independent-particle optics (18 atoms, 200 k-points, 100-point k-mesh for the optics, 247 bands, k·p interpolation between the k-points): 3.1 min on 16 vCPUs (Intel Xeon)."]}}